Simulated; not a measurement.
{"formula": "VSb2", "space_group": "C2/m", "property": "Mössbauer parameters", "of": {"nucleus": "121Sb"}, "method": {"name": "r²SCAN", "program": "dft", "known_error": "In our tests its isomer shifts missed 16 measured ones by 0.5 mm/s on average, and its quadrupole couplings missed 83 measured ones of various elements, three of them Sb's, by 10% in the median."}, "notes": ["The parameters are for atoms at rest. Velocities are for the γ ray of 37.13 keV. The coupling is eQVzz, for the ground level's tabulated quadrupole moment Q of −543 mb (Stone, IAEA, INDC(NDS)-0833, 2021). A site's number counts its element's sites in the structure's order.", "The hyperfine field rests on the calculated magnetic order, leaves out its orbital and dipolar parts, and isn't given as a value. At Sb in Pd₂MnSb it was 15% too large (Phys. Rev. C 13, OSTI 7362589).", "The isomer shift is against InSb, from the density at the nucleus by a straight line that is fitted to the measured shifts of 16 sites. In our tests that line put InSb itself at +0.47 mm/s, and not at zero. How well it ranks similar crystals hasn't been tested.", "Spin–orbit coupling is left out, which can move the gradients at and beside Sb. In our tests it moved some heavy elements' by next to nothing, and Bi's in Bi₂Se₃ by over half.", "The gradients are those of the magnetic state, whose order, uneven filling of the orbitals or slight distortion can give a site a gradient or an asymmetry that the structure's symmetry forbids.", "Where the asymmetry is near 1, the signs and Vzz's axis say little."], "caution": "The crystal's structure or ground state is in some doubt; see the notes after the results.", "values": {"sites": {"Sb1": {"isomer_shift_mm_per_s": -0.42, "quadrupole_coupling_mm_per_s": 8.25, "Vzz_1e21_V_per_m2": -18.8, "asymmetry": 0.89, "Vzz_axis": "at 45° to its shortest bond (to V)", "contact_hyperfine_field_T": null}, "Sb2": {"isomer_shift_mm_per_s": -0.31, "quadrupole_coupling_mm_per_s": 3.43, "Vzz_1e21_V_per_m2": -7.82, "asymmetry": 0.42, "Vzz_axis": "along c", "contact_hyperfine_field_T": null}}, "mean_isomer_shift_mm_per_s": -0.37}, "structure": {"cell": {"a": 10.068, "b": 3.597, "c": 8.104, "beta": 120.79}, "sites": [["V", "4i", 0.1507, 0, 0.1903], ["Sb", "4i", 0.1534, 0, 0.5423], ["Sb", "4i", 0.4054, 0, 0.1077]], "relaxed_in": "r²SCAN", "starting_structure": "a calculated one from the Open Quantum Materials Database"}, "ground_state": {"method": "r²SCAN", "program": "dft", "energy_above_hull_meV_per_atom": 88, "magnetic_order": "antiferromagnetic"}, "notes_on_the_results": {"notes": ["At Sb1 the calculation gives a contact hyperfine field of size 11.8 T.", "At Sb2 the calculation gives a contact hyperfine field of size 3.8 T.", "By Löwdin's projections, Sb1's valence shell holds 1.66 s and 3.36 p electrons, of which the p orbital along the axis of Vzz holds 1.26 electrons, and the two across it 1.05 each on average; Sb2's valence shell holds 1.70 s and 3.47 p electrons, of which the p orbital along the axis of Vzz holds 1.21 electrons, and the two across it 1.13 each on average. These counts move charge from anions to cations, so they compare only between sites with like neighbours, and to about 0.03 electron. In our tests such counts followed large changes of a gradient, but not always those of about 10%. In a few test crystals an s electron was worth about −19 mm/s of shift, and a p electron +1.", "The remaining notes are on the crystal's structure and ground state.", "Another structure of this formula, one built by analogy with a form of CrSb₂, in space group Pnnm, lies 33 meV per atom below the crystal.", "Only some starts reach its moments, and DFT often gives such a metal moments that the real one lacks, so this one's may not be real."]}, "run_times": {"this_property": ["r²SCAN single point with electric field gradients, 2 runs (12 atoms, spin-polarised): 2.1 min (336 k-points) and 2.6 min (756 k-points) on 16 vCPUs (Intel Xeon).", "r²SCAN single point (12 atoms, 400 k-points, spin-polarised): 2.1 min on 16 vCPUs (Intel Xeon).", "Together these used 1.8 vCPU-hours."]}}